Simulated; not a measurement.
{"formula": "ScCoAl3", "space_group": "Pnma", "property": "Bader charges", "method": {"name": "r²SCAN, with Bader's analysis of the density", "program": "our DFT code", "known_error": "In our tests on over 100 crystals, our DFT code's and VASP's mean charges of an element differed by 0.01 e in the median, and by about 0.3 e at most, in perchlorates, where our DFT code's match a calculation with all the electrons."}, "notes": ["Sites are numbered by element in the order of the structure's list, and are given only where an element's atoms differ by 0.05 e or more.", "A Bader charge is not an oxidation state: in a salt it's usually smaller, and in an alloy it also counts how the atoms share the space.", "Our own script averages the atoms' charges, and gives any maximum of the density on a bond between two like atoms of a non-metal or metalloid to those atoms.", "Electrons between the atoms, as in an electride, count as an atom's unless the density has a maximum there.", "The remaining notes are on the crystal's structure and ground state.", "r²SCAN puts the magnetic metals Cr, Fe and Co too low in energy beside many of their compounds, so one that has been made can seem unstable, most of all where that element is among its competing phases."], "values": {"mean_charges_e": {"Sc": 1.47, "Co": -4.29, "Al": 0.94}, "charges_of_unlike_sites_e": {"Al1": 1.22, "Al2": 0.53, "Al3": 1.06}, "mean_basin_volumes_Å3": {"Sc": 12.6, "Co": 30.3, "Al": 12.6}}, "structure": {"cell": {"a": 8.021, "b": 3.91, "c": 10.283}, "sites": [["Sc", "4c", 0.1992, 0.25, 0.0099], ["Co", "4c", 0.1245, 0.25, 0.3581], ["Al", "4c", 0.0483, 0.25, 0.5829], ["Al", "4c", 0.3432, 0.25, 0.7218], ["Al", "4c", 0.4008, 0.25, 0.2868]], "relaxed_in": "r²SCAN", "starting_structure": "a calculated one from the Alexandria database"}, "ground_state": {"method": "r²SCAN", "program": "our DFT code", "energy_above_hull_meV_per_atom": 73, "magnetic_order": "none"}, "run_times": {"this_property": ["Our DFT code, r²SCAN single point with Bader charges (20 atoms, 280 k-points): 26 s on 16 vCPUs (AMD EPYC)."]}}